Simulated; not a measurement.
{"formula": "Cr21Fe2C6", "space_group": "Fm-3m", "property": "magnetic moments under pressure", "method": {"name": "r²SCAN, from cells of slightly less and more volume with the shape and atoms relaxed, at 0 K", "program": "dft", "known_error": "In our tests of r²SCAN on three strongly magnetic metals, the net moment's fall with pressure was within 12% of the measured one in two of them, but three times too small in YFe₂, and in 29 crystals whose d ln m/d ln V was 1 or more, another meta-GGA found no magnetic order in half, and typically differed by a factor of two in the rest."}, "notes": ["The remaining notes are on the crystal's structure and ground state.", "r²SCAN puts the magnetic metals Cr, Fe and Co too low in energy beside many of their compounds, so one that has been made can seem unstable, most of all where that element is among its competing phases.", "r²SCAN can give a metal moments that are too large, or that the real one lacks, and can choose the wrong order."], "values": {"log_moment_slope_with_log_volume": 3.81, "hydrostatic_bulk_modulus_GPa": 236}, "structure": {"cell": {"a": 10.558}, "sites": [["Cr", "4a", 0, 0, 0], ["Cr", "32f", 0.3818, 0.3818, 0.3818], ["Cr", "48h", 0, 0.1696, 0.1696], ["Fe", "8c", 0.25, 0.25, 0.25], ["C", "24e", 0.2755, 0, 0]], "relaxed_in": "r²SCAN", "starting_structure": "a calculated one from the Materials Project"}, "ground_state": {"method": "r²SCAN", "program": "dft", "energy_above_hull_meV_per_atom": 119, "magnetic_order": "ferrimagnetic"}, "notes_on_the_results": {"notes": ["With 2% less and more volume (steps of 0.02 in ln V), and the shape and atoms relaxed, in the same magnetic order, the pressure changes by +4.98 and −4.48 GPa, which is a bulk modulus of 236 GPa.", "The integral of the spin density's size, which is 0.83 μB per atom, changes by −7.60% when squeezed and by +7.63% when stretched, so d ln m/d ln V is 3.81. The net moment changes by −0.054 and +0.058 μB per formula unit."]}, "run_times": {"this_property": ["r²SCAN relaxation in a fixed cell, 3 runs (29 atoms, 7×7×7 k-mesh, spin-polarised): from 76 s (2 steps) to 2.6 min (4 steps) on 16 vCPUs (Intel Xeon), summing to 5.3 min."]}}